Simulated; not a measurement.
{"formula": "Hf3TiPd12", "space_group": "P4/mmm", "property": "Bader charges", "method": {"name": "r²SCAN, with Bader's analysis of the density", "program": "our DFT code", "known_error": "In our tests on over 100 crystals, our DFT code's and VASP's mean charges of an element differed by 0.01 e in the median, and by about 0.3 e at most, in perchlorates, where our DFT code's match a calculation with all the electrons."}, "notes": ["Sites are numbered by element in the order of the structure's list, and are given only where an element's atoms differ by 0.05 e or more.", "A Bader charge is not an oxidation state: in a salt it's usually smaller, and in an alloy it also counts how the atoms share the space.", "Our own script averages the atoms' charges, and gives any maximum of the density on a bond between two like atoms of a non-metal or metalloid to those atoms.", "Electrons between the atoms, as in an electride, count as an atom's unless the density has a maximum there.", "The values leave out spin–orbit coupling.", "The remaining notes are on the crystal's structure and ground state.", "r²SCAN can give a metal moments that are too large, or that the real one lacks, and can choose the wrong order."], "caution": "The crystal's structure or ground state is in some doubt; see the notes after the results.", "values": {"mean_charges_e": {"Hf": 1.85, "Ti": 1.55, "Pd": -0.59}, "charges_of_unlike_sites_e": {"Pd1": -0.62, "Pd2": -0.52, "Pd3": -0.61, "Pd4": -0.6, "Pd5": -0.58}, "mean_basin_volumes_Å3": {"Hf": 12.4, "Ti": 9.9, "Pd": 16.8}}, "structure": {"cell": {"a": 3.96, "c": 15.841}, "sites": [["Hf", "1a", 0, 0, 0], ["Hf", "2g", 0, 0, 0.2537], ["Ti", "1b", 0, 0, 0.5], ["Pd", "1c", 0.5, 0.5, 0], ["Pd", "1d", 0.5, 0.5, 0.5], ["Pd", "2h", 0.5, 0.5, 0.2518], ["Pd", "4i", 0, 0.5, 0.1259], ["Pd", "4i", 0, 0.5, 0.3781]], "relaxed_in": "r²SCAN", "starting_structure": "a calculated one from the Alexandria database"}, "ground_state": {"method": "r²SCAN", "program": "our DFT code", "energy_above_hull_meV_per_atom": 12, "magnetic_order": "antiferromagnetic", "kind_of_order_is_decided_in_this_method": false}, "notes_on_the_results": {"notes": ["The remaining notes are on the crystal's structure and ground state.", "The magnetic order is undecided, since the lowest states are too close to rank with confidence."]}, "run_times": {"this_property": ["Our DFT code, r²SCAN single point with Bader charges (32 atoms, 432 k-points, spin-polarised): 6.0 min on 16 vCPUs (Intel Xeon)."]}}